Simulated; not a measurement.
{"series": "A molecule breaks one of a surface atom's bonds (the etchant: HF; the proton's relay: none; the surface: Si₀.₅Ge₀.₅(100)-(2×1), with one H on each dimer atom; the site: 1; the bond: to *Ge (a back bond); the atom's bonds to the solid: 3)", "what_changes": "the atom's end groups", "about": "These values are gathered from the members' own records, and the series may have further members that aren't given here. A pair of members is compared in the methods that have both. The methods disagree on it if two put it in opposite orders, each by more than any stated margin, and it's otherwise too close to tell if one is within that margin. Signs are counted likewise. A percentage is null where the mean size is within the margin. Agreement between methods doesn't show that they're right.", "quantities": [{"quantity": "the barrier from the lowest earlier minimum on the surface to the saddle, in eV", "methods_and_checks": ["Plane-wave PAW DFT on slabs in the DFT code, with no zero-point terms. A learned potential proposed the structures, r²SCAN+rVV10 converged them, and any other method is a single point on those. Where 17 saddles from the same search were set against experiments, mostly for small molecules on silicon and metals, r²SCAN+rVV10's energy from the gas was off by 0.38 eV on average (70% of their mean size), and too low in 16. Against seven measured activation energies of eliminations from silanes, halodisilanes and germanes in the gas, r²SCAN+rVV10 with zero-point terms was off by 0.18 eV on average (8%), and missed our mark on the changes between like reactions (0.28 eV off, or about 100% of their mean size). On those molecules ωB97M-V (7%) and CCSD(T) (5%) met our marks. The highest step of one atom's removal didn't predict the measured activation energies of eight whole etches of Si and SiO₂, and missed our mark. Three of those, all by halogens or their atoms, had a stage for which no path to a stable product was found, and the other five were off by 0.8 eV on average (about 80%). RPBE has no dispersion term, so can put a state that dispersion binds, as it does a large adsorbed molecule, far too high. The methods' agreement is therefore also counted without it."], "members": [{"member": "F", "note": "Its own record lists a doubt.", "r²SCAN+rVV10": 1.7, "HSE06-D3(BJ)": 1.87, "rev-vdW-DF2": 1.62, "RPBE": 1.68, "ωB97M-V": 1.93}, {"member": "H", "note": "Its own record lists a doubt.", "r²SCAN+rVV10": 1.7, "HSE06-D3(BJ)": 1.85, "rev-vdW-DF2": 1.56, "RPBE": 1.63, "ωB97M-V": 1.92}], "agreement": {"margin": 0.03, "all methods but RPBE": {"on_each_member's_sign": {"agree": 2, "disagree": 0}, "on_each_pair's_order": {"agree": 0, "disagree": 0, "too_close_to_tell": 1}}, "all methods": {"on_each_member's_sign": {"agree": 2, "disagree": 0}, "on_each_pair's_order": {"agree": 0, "disagree": 0, "too_close_to_tell": 1}}, "HSE06-D3(BJ) against r²SCAN+rVV10": {"on_each_member's_sign": {"agree": 2, "disagree": 0}, "on_each_pair's_order": {"agree": 0, "disagree": 0, "too_close_to_tell": 1}, "mean_difference": 0.16, "mean_absolute_difference_as_percent_of_the_mean_size": 9.4, "mean_absolute_difference_in_changes_between_members_as_percent_of_their_mean_size": null}, "rev-vdW-DF2 against r²SCAN+rVV10": {"on_each_member's_sign": {"agree": 2, "disagree": 0}, "on_each_pair's_order": {"agree": 0, "disagree": 0, "too_close_to_tell": 1}, "mean_difference": -0.11, "mean_absolute_difference_as_percent_of_the_mean_size": 6.5, "mean_absolute_difference_in_changes_between_members_as_percent_of_their_mean_size": null}, "ωB97M-V against r²SCAN+rVV10": {"on_each_member's_sign": {"agree": 2, "disagree": 0}, "on_each_pair's_order": {"agree": 0, "disagree": 0, "too_close_to_tell": 1}, "mean_difference": 0.225, "mean_absolute_difference_as_percent_of_the_mean_size": 13.2, "mean_absolute_difference_in_changes_between_members_as_percent_of_their_mean_size": null}, "RPBE against r²SCAN+rVV10": {"on_each_member's_sign": {"agree": 2, "disagree": 0}, "on_each_pair's_order": {"agree": 0, "disagree": 0, "too_close_to_tell": 1}, "mean_difference": -0.045, "mean_absolute_difference_as_percent_of_the_mean_size": 2.6, "mean_absolute_difference_in_changes_between_members_as_percent_of_their_mean_size": null}}}, {"quantity": "the largest rise on the whole way from the reactants to the products, any desorption included, in eV", "methods_and_checks": ["Plane-wave PAW DFT on slabs in the DFT code, with no zero-point terms. A learned potential proposed the structures, r²SCAN+rVV10 converged them, and any other method is a single point on those. Where 17 saddles from the same search were set against experiments, mostly for small molecules on silicon and metals, r²SCAN+rVV10's energy from the gas was off by 0.38 eV on average (70% of their mean size), and too low in 16. Against seven measured activation energies of eliminations from silanes, halodisilanes and germanes in the gas, r²SCAN+rVV10 with zero-point terms was off by 0.18 eV on average (8%), and missed our mark on the changes between like reactions (0.28 eV off, or about 100% of their mean size). On those molecules ωB97M-V (7%) and CCSD(T) (5%) met our marks. The highest step of one atom's removal didn't predict the measured activation energies of eight whole etches of Si and SiO₂, and missed our mark. Three of those, all by halogens or their atoms, had a stage for which no path to a stable product was found, and the other five were off by 0.8 eV on average (about 80%). RPBE has no dispersion term, so can put a state that dispersion binds, as it does a large adsorbed molecule, far too high. The methods' agreement is therefore also counted without it."], "members": [{"member": "F", "note": "Its own record lists a doubt.", "r²SCAN+rVV10": 1.7, "HSE06-D3(BJ)": 1.87, "rev-vdW-DF2": 1.62, "RPBE": 1.68, "ωB97M-V": 1.93}, {"member": "H", "note": "Its own record lists a doubt.", "r²SCAN+rVV10": 1.7, "HSE06-D3(BJ)": 1.85, "rev-vdW-DF2": 1.56, "RPBE": 1.68, "ωB97M-V": 1.92}], "agreement": {"margin": 0.03, "all methods but RPBE": {"on_each_member's_sign": {"agree": 2, "disagree": 0}, "on_each_pair's_order": {"agree": 0, "disagree": 0, "too_close_to_tell": 1}}, "all methods": {"on_each_member's_sign": {"agree": 2, "disagree": 0}, "on_each_pair's_order": {"agree": 0, "disagree": 0, "too_close_to_tell": 1}}, "HSE06-D3(BJ) against r²SCAN+rVV10": {"on_each_member's_sign": {"agree": 2, "disagree": 0}, "on_each_pair's_order": {"agree": 0, "disagree": 0, "too_close_to_tell": 1}, "mean_difference": 0.16, "mean_absolute_difference_as_percent_of_the_mean_size": 9.4, "mean_absolute_difference_in_changes_between_members_as_percent_of_their_mean_size": null}, "rev-vdW-DF2 against r²SCAN+rVV10": {"on_each_member's_sign": {"agree": 2, "disagree": 0}, "on_each_pair's_order": {"agree": 0, "disagree": 0, "too_close_to_tell": 1}, "mean_difference": -0.11, "mean_absolute_difference_as_percent_of_the_mean_size": 6.5, "mean_absolute_difference_in_changes_between_members_as_percent_of_their_mean_size": null}, "ωB97M-V against r²SCAN+rVV10": {"on_each_member's_sign": {"agree": 2, "disagree": 0}, "on_each_pair's_order": {"agree": 0, "disagree": 0, "too_close_to_tell": 1}, "mean_difference": 0.225, "mean_absolute_difference_as_percent_of_the_mean_size": 13.2, "mean_absolute_difference_in_changes_between_members_as_percent_of_their_mean_size": null}, "RPBE against r²SCAN+rVV10": {"on_each_member's_sign": {"agree": 2, "disagree": 0}, "on_each_pair's_order": {"agree": 0, "disagree": 0, "too_close_to_tell": 1}, "mean_difference": -0.02, "mean_absolute_difference_as_percent_of_the_mean_size": 1.2, "mean_absolute_difference_in_changes_between_members_as_percent_of_their_mean_size": null}}}, {"quantity": "the saddle's energy from the gas, in eV", "methods_and_checks": ["Plane-wave PAW DFT on slabs in the DFT code, with no zero-point terms. A learned potential proposed the structures, r²SCAN+rVV10 converged them, and any other method is a single point on those. Where 17 saddles from the same search were set against experiments, mostly for small molecules on silicon and metals, r²SCAN+rVV10's energy from the gas was off by 0.38 eV on average (70% of their mean size), and too low in 16. Against seven measured activation energies of eliminations from silanes, halodisilanes and germanes in the gas, r²SCAN+rVV10 with zero-point terms was off by 0.18 eV on average (8%), and missed our mark on the changes between like reactions (0.28 eV off, or about 100% of their mean size). On those molecules ωB97M-V (7%) and CCSD(T) (5%) met our marks. The highest step of one atom's removal didn't predict the measured activation energies of eight whole etches of Si and SiO₂, and missed our mark. Three of those, all by halogens or their atoms, had a stage for which no path to a stable product was found, and the other five were off by 0.8 eV on average (about 80%). RPBE has no dispersion term, so can put a state that dispersion binds, as it does a large adsorbed molecule, far too high. The methods' agreement is therefore also counted without it."], "members": [{"member": "F", "note": "Its own record lists a doubt.", "r²SCAN+rVV10": 1.15, "HSE06-D3(BJ)": 1.39, "rev-vdW-DF2": 1.12, "RPBE": 1.49, "ωB97M-V": 1.39}, {"member": "H", "note": "Its own record lists a doubt.", "r²SCAN+rVV10": 1.47, "HSE06-D3(BJ)": 1.66, "rev-vdW-DF2": 1.38, "RPBE": 1.68, "ωB97M-V": 1.71}], "agreement": {"margin": 0.03, "all methods but RPBE": {"on_each_member's_sign": {"agree": 2, "disagree": 0}, "on_each_pair's_order": {"agree": 1, "disagree": 0}}, "all methods": {"on_each_member's_sign": {"agree": 2, "disagree": 0}, "on_each_pair's_order": {"agree": 1, "disagree": 0}}, "HSE06-D3(BJ) against r²SCAN+rVV10": {"on_each_member's_sign": {"agree": 2, "disagree": 0}, "on_each_pair's_order": {"agree": 1, "disagree": 0}, "mean_difference": 0.215, "mean_absolute_difference_as_percent_of_the_mean_size": 16.4, "mean_absolute_difference_in_changes_between_members_as_percent_of_their_mean_size": 15.6}, "rev-vdW-DF2 against r²SCAN+rVV10": {"on_each_member's_sign": {"agree": 2, "disagree": 0}, "on_each_pair's_order": {"agree": 1, "disagree": 0}, "mean_difference": -0.06, "mean_absolute_difference_as_percent_of_the_mean_size": 4.6, "mean_absolute_difference_in_changes_between_members_as_percent_of_their_mean_size": 18.8}, "ωB97M-V against r²SCAN+rVV10": {"on_each_member's_sign": {"agree": 2, "disagree": 0}, "on_each_pair's_order": {"agree": 1, "disagree": 0}, "mean_difference": 0.24, "mean_absolute_difference_as_percent_of_the_mean_size": 18.3, "mean_absolute_difference_in_changes_between_members_as_percent_of_their_mean_size": 0.0}, "RPBE against r²SCAN+rVV10": {"on_each_member's_sign": {"agree": 2, "disagree": 0}, "on_each_pair's_order": {"agree": 1, "disagree": 0}, "mean_difference": 0.275, "mean_absolute_difference_as_percent_of_the_mean_size": 21.0, "mean_absolute_difference_in_changes_between_members_as_percent_of_their_mean_size": 40.6}}}, {"quantity": "the adsorption energy, in eV", "methods_and_checks": ["Plane-wave PAW DFT on slabs in the DFT code, with no zero-point terms. A learned potential proposed the structures, r²SCAN+rVV10 converged them, and any other method is a single point on those. Where 17 saddles from the same search were set against experiments, mostly for small molecules on silicon and metals, r²SCAN+rVV10's energy from the gas was off by 0.38 eV on average (70% of their mean size), and too low in 16. Against seven measured activation energies of eliminations from silanes, halodisilanes and germanes in the gas, r²SCAN+rVV10 with zero-point terms was off by 0.18 eV on average (8%), and missed our mark on the changes between like reactions (0.28 eV off, or about 100% of their mean size). On those molecules ωB97M-V (7%) and CCSD(T) (5%) met our marks. The highest step of one atom's removal didn't predict the measured activation energies of eight whole etches of Si and SiO₂, and missed our mark. Three of those, all by halogens or their atoms, had a stage for which no path to a stable product was found, and the other five were off by 0.8 eV on average (about 80%). RPBE has no dispersion term, so can put a state that dispersion binds, as it does a large adsorbed molecule, far too high. The methods' agreement is therefore also counted without it."], "members": [{"member": "F", "note": "Its own record lists a doubt.", "r²SCAN+rVV10": -0.55, "HSE06-D3(BJ)": -0.48, "rev-vdW-DF2": -0.5, "RPBE": -0.2, "ωB97M-V": -0.53}, {"member": "H", "note": "Its own record lists a doubt.", "r²SCAN+rVV10": -0.23, "HSE06-D3(BJ)": -0.18, "rev-vdW-DF2": -0.18, "RPBE": 0.05, "ωB97M-V": -0.21}], "agreement": {"margin": 0.03, "all methods but RPBE": {"on_each_member's_sign": {"agree": 2, "disagree": 0}, "on_each_pair's_order": {"agree": 1, "disagree": 0}}, "all methods": {"on_each_member's_sign": {"agree": 1, "disagree": 1}, "on_each_pair's_order": {"agree": 1, "disagree": 0}}, "HSE06-D3(BJ) against r²SCAN+rVV10": {"on_each_member's_sign": {"agree": 2, "disagree": 0}, "on_each_pair's_order": {"agree": 1, "disagree": 0}, "mean_difference": 0.06, "mean_absolute_difference_as_percent_of_the_mean_size": 15.4, "mean_absolute_difference_in_changes_between_members_as_percent_of_their_mean_size": 6.3}, "rev-vdW-DF2 against r²SCAN+rVV10": {"on_each_member's_sign": {"agree": 2, "disagree": 0}, "on_each_pair's_order": {"agree": 1, "disagree": 0}, "mean_difference": 0.05, "mean_absolute_difference_as_percent_of_the_mean_size": 12.8, "mean_absolute_difference_in_changes_between_members_as_percent_of_their_mean_size": 0.0}, "ωB97M-V against r²SCAN+rVV10": {"on_each_member's_sign": {"agree": 2, "disagree": 0}, "on_each_pair's_order": {"agree": 1, "disagree": 0}, "mean_difference": 0.02, "mean_absolute_difference_as_percent_of_the_mean_size": 5.1, "mean_absolute_difference_in_changes_between_members_as_percent_of_their_mean_size": 0.0}, "RPBE against r²SCAN+rVV10": {"on_each_member's_sign": {"agree": 1, "disagree": 1}, "on_each_pair's_order": {"agree": 1, "disagree": 0}, "mean_difference": 0.315, "mean_absolute_difference_as_percent_of_the_mean_size": 80.8, "mean_absolute_difference_in_changes_between_members_as_percent_of_their_mean_size": 21.9}}}, {"quantity": "the reaction energy, in eV", "methods_and_checks": ["Plane-wave PAW DFT on slabs in the DFT code, with no zero-point terms. A learned potential proposed the structures, r²SCAN+rVV10 converged them, and any other method is a single point on those. Where 17 saddles from the same search were set against experiments, mostly for small molecules on silicon and metals, r²SCAN+rVV10's energy from the gas was off by 0.38 eV on average (70% of their mean size), and too low in 16. Against seven measured activation energies of eliminations from silanes, halodisilanes and germanes in the gas, r²SCAN+rVV10 with zero-point terms was off by 0.18 eV on average (8%), and missed our mark on the changes between like reactions (0.28 eV off, or about 100% of their mean size). On those molecules ωB97M-V (7%) and CCSD(T) (5%) met our marks. The highest step of one atom's removal didn't predict the measured activation energies of eight whole etches of Si and SiO₂, and missed our mark. Three of those, all by halogens or their atoms, had a stage for which no path to a stable product was found, and the other five were off by 0.8 eV on average (about 80%). RPBE has no dispersion term, so can put a state that dispersion binds, as it does a large adsorbed molecule, far too high. The methods' agreement is therefore also counted without it."], "members": [{"member": "F", "note": "Its own record lists a doubt.", "r²SCAN+rVV10": -0.07, "HSE06-D3(BJ)": 0.16, "rev-vdW-DF2": 0.02, "RPBE": 0.35, "ωB97M-V": -0.02}, {"member": "H", "note": "Its own record lists a doubt. It's to the lowest product found. The path's own is +0.30 eV in r²SCAN+rVV10. ", "r²SCAN+rVV10": 0.11, "HSE06-D3(BJ)": 0.32, "rev-vdW-DF2": 0.16, "RPBE": 0.47, "ωB97M-V": 0.16}], "agreement": {"margin": 0.03, "all methods but RPBE": {"on_each_member's_sign": {"agree": 1, "disagree": 1}, "on_each_pair's_order": {"agree": 1, "disagree": 0}}, "all methods": {"on_each_member's_sign": {"agree": 1, "disagree": 1}, "on_each_pair's_order": {"agree": 1, "disagree": 0}}, "HSE06-D3(BJ) against r²SCAN+rVV10": {"on_each_member's_sign": {"agree": 1, "disagree": 1}, "on_each_pair's_order": {"agree": 1, "disagree": 0}, "mean_difference": 0.22, "mean_absolute_difference_as_percent_of_the_mean_size": 244.4, "mean_absolute_difference_in_changes_between_members_as_percent_of_their_mean_size": 11.1}, "rev-vdW-DF2 against r²SCAN+rVV10": {"on_each_member's_sign": {"agree": 1, "disagree": 0, "too_close_to_tell": 1}, "on_each_pair's_order": {"agree": 1, "disagree": 0}, "mean_difference": 0.07, "mean_absolute_difference_as_percent_of_the_mean_size": 77.8, "mean_absolute_difference_in_changes_between_members_as_percent_of_their_mean_size": 22.2}, "ωB97M-V against r²SCAN+rVV10": {"on_each_member's_sign": {"agree": 1, "disagree": 0, "too_close_to_tell": 1}, "on_each_pair's_order": {"agree": 1, "disagree": 0}, "mean_difference": 0.05, "mean_absolute_difference_as_percent_of_the_mean_size": 55.6, "mean_absolute_difference_in_changes_between_members_as_percent_of_their_mean_size": 0.0}, "RPBE against r²SCAN+rVV10": {"on_each_member's_sign": {"agree": 1, "disagree": 1}, "on_each_pair's_order": {"agree": 1, "disagree": 0}, "mean_difference": 0.39, "mean_absolute_difference_as_percent_of_the_mean_size": 433.3, "mean_absolute_difference_in_changes_between_members_as_percent_of_their_mean_size": 33.3}}}]}